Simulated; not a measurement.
{"formula": "La3Ni2Si7", "space_group": "Cmmm", "property": "electric field gradients and quadrupole couplings", "method": {"name": "r²SCAN", "program": "our DFT code", "known_error": "In our tests on 74 crystals, 83 quadrupole couplings of various elements lay typically 10% from the measured ones, and within 25% four times in five, though small ones can be far off."}, "notes": ["The gradients are for atoms at rest. Vzz is the tensor's principal value of largest size. A coupling is the size of eQVzz/h, for the isotope's tabulated quadrupole moment Q (Stone, IAEA, INDC(NDS)-0833, 2021). A site's number counts its element's sites in the structure's order.", "The gradient at Ni is less sure than the known error says. In our repeats of gradients over 0.3 × 10²¹ V/m² that passed our other checks, our DFT code's and VASP's sizes differed by over a quarter at 17 of 48 sites of Ni and 12 of 44 of Ir, against 4% of all others."], "caution": "Some of these results are doubtful; see the notes after them.", "structure": {"cell": {"a": 4.143, "b": 25.372, "c": 4.251}, "sites": [["La", "2a", 0, 0, 0], ["La", "4j", 0, 0.3166, 0.5], ["Ni", "4i", 0, 0.1281, 0], ["Si", "2c", 0.5, 0, 0.5], ["Si", "4i", 0, 0.2225, 0], ["Si", "4i", 0, 0.4112, 0], ["Si", "4j", 0, 0.0885, 0.5]], "relaxed_in": "r²SCAN", "starting_structure": "a calculated one from the Open Quantum Materials Database"}, "values": {"sites": {"La1": {"Vzz_1e21_V_per_m2": 1.98, "asymmetry": 0.35, "Vzz_axis": "along c", "isotope": "139La", "quadrupole_coupling_size_MHz": 9.84, "highest_NQR_line_MHz": 2.08}, "La2": {"Vzz_1e21_V_per_m2": -2.54, "asymmetry": 0.52, "Vzz_axis": "along a", "isotope": "139La", "quadrupole_coupling_size_MHz": 12.6, "highest_NQR_line_MHz": 2.63}, "Ni": {"Vzz_1e21_V_per_m2": 1.4, "asymmetry": 0.77, "isotope": "61Ni", "quadrupole_coupling_size_MHz": 5.48, "highest_NQR_line_MHz": 3.0}, "Si1": {"Vzz_1e21_V_per_m2": 5.22, "asymmetry": 0.14}, "Si2": {"Vzz_1e21_V_per_m2": 3.15, "asymmetry": 0.69}, "Si3": {"Vzz_1e21_V_per_m2": 6.3, "asymmetry": 0.07}, "Si4": {"Vzz_1e21_V_per_m2": 4.81, "asymmetry": 0.32}}}, "ground_state": {"method": "r²SCAN", "program": "our DFT code", "energy_above_hull_meV_per_atom": 136, "magnetic_order": "none"}, "notes_on_the_results": {"notes": ["At La1, a coarser mesh of k-points changes the gradient by 13%.", "At Ni, Si1, Si2, Si3 and Si4, a coarser mesh of k-points may change the gradient by up to a quarter, or by 0.04 × 10²¹ V/m² where it is small."]}, "run_times": {"this_property": ["Our DFT code, r²SCAN single point with electric field gradients, 2 runs (12 atoms): 16 s (480 k-points) and 27 s (810 k-points) on 16 vCPUs (Intel Xeon)."]}}